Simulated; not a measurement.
{"material": "amorphous Y₁O₁.₂₉N₀.₁₄ on 4H-SiC", "family": "amorphous insulators on GaN and silicon carbide", "design": {"channel": "4H-SiC", "host": "Y", "guest": "Y", "share": 0.1, "nitrogen": 0.1}, "what": "one cell of amorphous Y₁O₁.₂₉N₀.₁₄", "formula": "Y42N6O54", "method": "Quenched from the melt with the learned potential PET-MAD, which also gave the vibrations, and relaxed with its cell in r²SCAN (our DFT code). The gap with vibrations is from one snapshot, so its difference from the gap at rest is noisy. A gap is at Γ. It passes over one filled level for every 20 anions, and up to as many empty ones that are spread over fewer than ten atoms. The optical permittivity is from r²SCAN in VASP.", "check_against_measurements": {"summary": "Barriers for holes were compared with 18 photoemission values from three groups, mostly of simple oxides on GaN. A change of insulator within one group's values was 0.63 eV off, against 1.03 eV for predicting no change, but among the metal oxides alone it was hardly better than predicting no change. Barriers for electrons failed the same check (1.6 eV off, no better than no change), and oxynitrides, the interface's own dipole and the other properties are unchecked.", "properties": {"barrier for holes": {"bar": "missed, with an error in a change of 0.63 eV, where 0.5 was allowed and predicting no change gives 1.03", "least_change_taken_as_resolved": "0.65 eV"}}, "failed": {"barrier for electrons": "an error in a change of 1.63 eV, against a bar of 0.50 and 1.60 for predicting no change"}}, "known_limit": "Against 12 measured cases on GaN and SiC, ten of this method's conduction edges were within about 0.8 eV, as often high as low. MgO's was about 3 eV too low, and that of an oxide of Al and Ti 1.5 eV too high. So a change in the barrier for electrons between insulators was no better than predicting none.", "caveats": ["By our own rule, a cell is partly crystallised if its cations' strongest Bragg peak is over half a perfect crystal's. Glassy ones have 0.15 to 0.4 of it, and some lie between.", "The hybrid's gaps of these glasses can miss those of real films by about 2 eV either way. Silica's is 9.9 eV against a measured 8.9 (Afanas'ev and Stesmans, 2000), and MgO's barriers on GaN are 2.3 eV for holes and 0.1 for electrons, against a measured 1.2 and 2.8 (Supardan and colleagues, 2019)."], "quench_ps": 13.8, "partly_crystallised": false, "density_g_cm3": 4.859, "optical_permittivity_zz": 3.959, "gap_ev": {"r2scan": 2.979, "hse06": 3.792, "dielectric_dependent_pbe0": 4.537, "dielectric_dependent_pbe0_with_vibrations": 4.215}, "cations": {"Y": {"anions_around": 5.881, "median_bond_angstrom": 2.288}}, "largest_force_left_ev_angstrom": 0.044, "structure_from_learned_potential": {"lattice_angstrom": [[11.702, 0.0, 0.0], [0.0, 11.702, 0.0], [0.0, 0.0, 11.702]], "sites_fractional": [["Y", 0.6696, 0.0664, 0.4212], ["O", 0.8679, 0.6628, 0.5075], ["Y", 0.4602, 0.8451, 0.4817], ["O", 0.0365, 0.9006, 0.4875], ["Y", 0.6312, 0.7965, 0.1887], ["O", 0.5831, 0.5076, 0.2952], ["N", 0.6465, 0.0426, 0.7847], ["O", 0.5172, 0.1058, 0.0487], ["O", 0.4032, 0.3543, 0.3471], ["Y", 0.4697, 0.6416, 0.7252], ["Y", 0.1893, 0.6534, 0.8227], ["Y", 0.5341, 0.1633, 0.6926], ["O", 0.5058, 0.7938, 0.8615], ["O", 0.4717, 0.3059, 0.8145], ["Y", 0.6885, 0.9036, 0.661], ["O", 0.1012, 0.6115, 0.404], ["O", 0.5766, 0.7435, 0.5959], ["Y", 0.4424, 0.4407, 0.1908], ["Y", 0.4093, 0.7069, 0.0221], ["O", 0.2604, 0.88, 0.1982], ["O", 0.7813, 0.124, 0.0158], ["O", 0.0513, 0.1244, 0.4265], ["Y", 0.8617, 0.9829, 0.1227], ["Y", 0.2042, 0.7097, 0.2746], ["Y", 0.0127, 0.5594, 0.5694], ["O", 0.0974, 0.6074, 0.1527], ["Y", 0.1279, 0.2891, 0.5021], ["Y", 0.1954, 0.4786, 0.0462], ["O", 0.2833, 0.1005, 0.312], ["O", 0.2743, 0.0841, 0.0636], ["O", 0.3292, 0.5934, 0.1535], ["O", 0.5365, 0.8845, 0.3241], ["N", 0.3056, 0.2297, 0.5848], ["O", 0.0648, 0.3695, 0.1138], ["Y", 0.1879, 0.2219, 0.1896], ["Y", 0.7375, 0.6241, 0.6268], ["O", 0.9115, 0.3061, 0.8874], ["Y", 0.624, 0.3959, 0.8777], ["Y", 0.341, 0.8902, 0.807], ["Y", 0.9391, 0.8246, 0.8196], ["Y", 0.2202, 0.1239, 0.716], ["O", 0.3122, 0.3366, 0.092], ["Y", 0.0157, 0.482, 0.287], ["N", 0.2234, 0.2695, 0.8399], ["O", 0.0474, 0.8312, 0.2518], ["Y", 0.7178, 0.4872, 0.165], ["Y", 0.3697, 0.2101, 0.9532], ["Y", 0.9304, 0.2555, 0.0631], ["Y", 0.1619, 0.809, 0.5893], ["O", 0.816, 0.3211, 0.1982], ["O", 0.3548, 0.575, 0.8777], ["O", 0.5249, 0.0031, 0.5553], ["O", 0.2738, 0.832, 0.4329], ["O", 0.7535, 0.4969, 0.9771], ["O", 0.8664, 0.5813, 0.2196], ["O", 0.1304, 0.3343, 0.3249], ["O", 0.5355, 0.1275, 0.2881], ["O", 0.3155, 0.7455, 0.6889], ["N", 0.7862, 0.9351, 0.5015], ["O", 0.5739, 0.2455, 0.5158], ["O", 0.7695, 0.7645, 0.7616], ["O", 0.0925, 0.5081, 0.8919], ["Y", 0.1442, 0.9741, 0.3466], ["Y", 0.803, 0.1367, 0.827], ["O", 0.7755, 0.0899, 0.2609], ["Y", 0.4088, 0.1901, 0.4237], ["O", 0.7162, 0.8647, 0.025], ["O", 0.9507, 0.3872, 0.4602], ["Y", 0.3287, 0.3808, 0.7038], ["Y", 0.9396, 0.0433, 0.5668], ["O", 0.888, 0.6832, 0.9457], ["O", 0.8863, 0.99, 0.7419], ["Y", 0.4119, 0.0067, 0.1911], ["O", 0.4838, 0.8667, 0.0877], ["O", 0.1834, 0.9416, 0.7156], ["O", 0.9828, 0.8865, 0.0028], ["O", 0.3881, 0.0683, 0.8099], ["O", 0.433, 0.504, 0.6073], ["O", 0.6935, 0.4739, 0.5343], ["O", 0.8794, 0.4849, 0.6937], ["Y", 0.5322, 0.4346, 0.4641], ["Y", 0.8914, 0.8086, 0.4028], ["O", 0.8168, 0.1761, 0.4898], ["O", 0.1481, 0.4339, 0.6402], ["Y", 0.9469, 0.7192, 0.1239], ["N", 0.0232, 0.106, 0.1599], ["Y", 0.9122, 0.2073, 0.3314], ["O", 0.8129, 0.8264, 0.2289], ["Y", 0.5822, 0.9656, 0.9456], ["Y", 0.9053, 0.5137, 0.8755], ["Y", 0.6944, 0.6905, 0.9252], ["Y", 0.6478, 0.1936, 0.1509], ["N", 0.0506, 0.7047, 0.7066], ["O", 0.5806, 0.3592, 0.0767], ["O", 0.7056, 0.2801, 0.7476], ["O", 0.0404, 0.1957, 0.6606], ["Y", 0.1517, 0.9438, 0.0642], ["O", 0.629, 0.5641, 0.7924], ["O", 0.5878, 0.6456, 0.0815], ["Y", 0.7967, 0.3399, 0.5846], ["Y", 0.0649, 0.3374, 0.7829], ["O", 0.2438, 0.8019, 0.9414]]}, "structure_after_r2scan": {"lattice_angstrom": [[11.786, 0.021, -0.085], [0.021, 11.652, -0.233], [-0.085, -0.233, 11.657]], "sites_fractional": [["Y", 0.6752, 0.0719, 0.4213], ["O", 0.8647, 0.6626, 0.5064], ["Y", 0.4601, 0.8496, 0.4768], ["O", 0.0359, 0.8973, 0.484], ["Y", 0.6303, 0.8061, 0.1821], ["O", 0.583, 0.5049, 0.2989], ["N", 0.6461, 0.0432, 0.7823], ["O", 0.5165, 0.1059, 0.0501], ["O", 0.4014, 0.3519, 0.3461], ["Y", 0.4703, 0.6454, 0.7194], ["Y", 0.1863, 0.6375, 0.8076], ["Y", 0.535, 0.1628, 0.6926], ["O", 0.4974, 0.7923, 0.8576], ["O", 0.4721, 0.3023, 0.8202], ["Y", 0.6908, 0.9049, 0.6552], ["O", 0.1005, 0.6148, 0.4083], ["O", 0.5745, 0.7453, 0.5907], ["Y", 0.4422, 0.4408, 0.1928], ["Y", 0.4068, 0.7045, 0.0176], ["O", 0.2605, 0.8775, 0.1966], ["O", 0.7831, 0.1308, 0.0186], ["O", 0.0542, 0.1213, 0.432], ["Y", 0.8604, 0.9855, 0.1211], ["Y", 0.2054, 0.7096, 0.2737], ["Y", 0.0064, 0.5584, 0.5698], ["O", 0.0962, 0.602, 0.1565], ["Y", 0.1315, 0.2901, 0.508], ["Y", 0.1962, 0.476, 0.0451], ["O", 0.2835, 0.1013, 0.3125], ["O", 0.2733, 0.08, 0.0605], ["O", 0.3302, 0.5936, 0.1503], ["O", 0.5285, 0.884, 0.3179], ["N", 0.3101, 0.2318, 0.5873], ["O", 0.0708, 0.3676, 0.1135], ["Y", 0.1885, 0.221, 0.1896], ["Y", 0.7364, 0.6262, 0.6246], ["O", 0.9174, 0.3028, 0.8884], ["Y", 0.6193, 0.4011, 0.8807], ["Y", 0.3278, 0.885, 0.8093], ["Y", 0.9375, 0.8232, 0.8188], ["Y", 0.2278, 0.1249, 0.714], ["O", 0.3124, 0.3346, 0.0955], ["Y", 0.0132, 0.4826, 0.2834], ["N", 0.2274, 0.2718, 0.8446], ["O", 0.051, 0.8301, 0.2483], ["Y", 0.7181, 0.4909, 0.1707], ["Y", 0.3721, 0.2071, 0.9568], ["Y", 0.9321, 0.2559, 0.0663], ["Y", 0.1602, 0.8014, 0.582], ["O", 0.8282, 0.3322, 0.2065], ["O", 0.3574, 0.5644, 0.8652], ["O", 0.5269, 0.0093, 0.5486], ["O", 0.2739, 0.8332, 0.4312], ["O", 0.7527, 0.4949, 0.9828], ["O", 0.8679, 0.5884, 0.2233], ["O", 0.1084, 0.3216, 0.3279], ["O", 0.538, 0.1271, 0.2885], ["O", 0.3104, 0.7392, 0.6858], ["N", 0.7874, 0.9342, 0.4972], ["O", 0.5791, 0.2464, 0.5176], ["O", 0.7656, 0.7691, 0.7609], ["O", 0.0866, 0.5103, 0.8974], ["Y", 0.1463, 0.9734, 0.3489], ["Y", 0.8006, 0.1378, 0.8301], ["O", 0.7768, 0.0964, 0.2611], ["Y", 0.4118, 0.1887, 0.4249], ["O", 0.7091, 0.8735, 0.0204], ["O", 0.9528, 0.3861, 0.4739], ["Y", 0.3345, 0.3861, 0.7158], ["Y", 0.9436, 0.0421, 0.5688], ["O", 0.8827, 0.6823, 0.9426], ["O", 0.8898, 0.9923, 0.7438], ["Y", 0.4104, 0.006, 0.1885], ["O", 0.4799, 0.8675, 0.0799], ["O", 0.1856, 0.9436, 0.7048], ["O", 0.9807, 0.8834, 0.0038], ["O", 0.3911, 0.0617, 0.8118], ["O", 0.4345, 0.4976, 0.6084], ["O", 0.695, 0.4724, 0.5319], ["O", 0.8746, 0.4905, 0.6959], ["Y", 0.5331, 0.4311, 0.4658], ["Y", 0.8909, 0.8038, 0.3988], ["O", 0.8231, 0.1767, 0.4948], ["O", 0.1528, 0.4466, 0.6556], ["Y", 0.9491, 0.7184, 0.1218], ["N", 0.0253, 0.1049, 0.1584], ["Y", 0.9213, 0.2128, 0.3385], ["O", 0.8145, 0.8288, 0.2217], ["Y", 0.5719, 0.9656, 0.9354], ["Y", 0.9, 0.5068, 0.8791], ["Y", 0.6947, 0.6941, 0.9237], ["Y", 0.6477, 0.1942, 0.1526], ["N", 0.0493, 0.7073, 0.7044], ["O", 0.582, 0.3606, 0.0812], ["O", 0.7048, 0.2837, 0.7531], ["O", 0.0521, 0.1965, 0.6594], ["Y", 0.1483, 0.9414, 0.0664], ["O", 0.6284, 0.5661, 0.7914], ["O", 0.5886, 0.6493, 0.0797], ["Y", 0.7942, 0.3404, 0.5906], ["Y", 0.0705, 0.3374, 0.7874], ["O", 0.2387, 0.7901, 0.9382]]}, "run_times": ["r²SCAN and HSE06 on the channel's crystal in our DFT code (8 atoms): 8 s on 16 vCPUs (Intel Xeon).", "melt, quench and vibrations of the glass with PET-MAD, 6 runs (102 atoms): 1,821 to 2,378 s each on 4 vCPUs (AMD EPYC).", "r²SCAN relaxation of the glass in our DFT code, 6 runs (102 atoms): 200 to 579 s each on 16 vCPUs (AMD EPYC, Intel Xeon).", "levels of the glass in our DFT code, once with HSE06 and twice with dielectric-dependent PBE0, 6 runs (102 atoms): 327 to 630 s each on 16 vCPUs (AMD EPYC, Intel Xeon).", "melt and quench of the insulator on the channel with PET-MAD, 10 runs (272 atoms): 555 to 1,531 s each on 16 vCPUs (AMD EPYC, Intel Xeon).", "r²SCAN relaxation of the stack in our DFT code, 10 runs (368 atoms): 275 to 807 s each on 16 vCPUs (AMD EPYC, Intel Xeon)."]}